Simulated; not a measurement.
{"formula": "ZnSb2O6", "space_group": "P4_2/mnm", "property": "point defect", "of": {"defect": "Zn on Sb's site"}, "method": {"name": "r²SCAN supercell at one k-point, searched from several starting structures in PBEsol, relaxed in VASP, given its energies by single points in our DFT code, corrected for its size, and set against HSE06's band edges", "program": "VASP 6.6.1 for the supercells' structures, with our DFT code for their energies, our DFT code for the band edges and the permittivity, our DFT code for the search for higher spins, and pydefect 0.10.1 for the correction", "known_error": "This sort of defect wasn't checked systematically, but donors' levels deeper than 0.1 eV were 0.4 eV from measured ones on average, and anion vacancies' 0.6 eV; formation energies were 0.5 eV off for Schottky and Frenkel pairs, nearly all in halides, and a like calculation of neutral oxygen vacancies was 0.8 eV off. All those tests but the oxygen vacancies' had VASP's energies for the supercells, and not our DFT code's. For those energies the cells weren't relaxed again in our DFT code, which would usually change the energies only slightly."}, "notes": ["Charges from +3 to −3 were calculated, in a supercell of 90 atoms whose images lie 10.4 Å apart. There, at one mean-value k-point, away from Γ, VASP relaxed 28 defect structures with PBEsol, and then, with r²SCAN, the best at each charge that the defect held. A relaxation stops, often at its first step in the second functional, once it is predicted to gain under 4 meV more in the first or 8 meV in the second, and that gain is counted. One that runs out of steps may have up to 50 meV left. The size correction (after Kumagai and Oba) uses a static permittivity of 10.0 to 12.6 by axis.", "O₂ is taken as no richer than at 1000 K and 1 bar, and all else is at 0 K.", "The remaining notes are on the crystal's structure and ground state.", "The gap of an oxide of Zn, Cd, In or tetravalent Sn in r²SCAN is often half the real one."], "caution": "Some of these results are doubtful; see the notes after them.", "structure": {"cell": {"a": 4.682, "c": 9.294}, "sites": [["Zn", "2a", 0, 0, 0], ["Sb", "4e", 0, 0, 0.3322], ["O", "4f", 0.3111, 0.3111, 0], ["O", "8j", 0.3007, 0.3007, 0.3267]], "relaxed_in": "r²SCAN", "starting_structure": "a measured one from the Crystallography Open Database"}, "values": {"host_band_gap_eV": 2.77, "stable_charges": null, "transition_levels": [{"charges": "+1/0", "above_valence_band_eV": null, "below_conduction_band_eV": null}, {"charges": "0/-1", "above_valence_band_eV": null, "below_conduction_band_eV": null}, {"charges": "-1/-2", "above_valence_band_eV": null, "below_conduction_band_eV": null}, {"charges": "-2/-3", "above_valence_band_eV": null, "below_conduction_band_eV": null}], "formation_energy_with_fermi_level_at_valence_band_top_eV": {"+1": null, "0": null, "-1": null, "-2": null, "-3": 10.9}, "formation_energy_with_fermi_level_in_mid_gap_eV": null, "growth_for_these_energies": {"favours_the_defect": "most", "chemical_potentials_from_elements_at_0_K_eV": {"Zn": -2.2, "Sb": -2.82}, "in_equilibrium_with": ["O₂ gas at 1000 K and 1 bar", "solid Zn₇Sb₂O₁₂"]}, "opposite_growth": {"chemical_potentials_from_elements_at_0_K_eV": {"Zn": -1.52, "Sb": -0.57}, "in_equilibrium_with": ["solid SbO₂ from the Materials Project"], "adds_to_formation_energy_eV": 1.56}, "unpaired_electrons": {"+1": 4, "0": 3, "-1": 2, "-2": 1, "-3": 0}}, "ground_state": {"method": "r²SCAN", "program": "our DFT code", "energy_above_hull_meV_per_atom": 0, "magnetic_order": "none"}, "notes_on_the_results": {"notes": ["Aligned by the mean electrostatic potential, HSE06's valence-band top lies 0.93 eV below r²SCAN's, and its conduction-band bottom 0.28 eV above r²SCAN's, whose gap is 1.56 eV with the supercell's settings. These values leave out spin–orbit coupling, which hardly changes the ground state's gap. Unless it is said below, a deep level stays put while those edges move, so its depth changes by that edge's shift.", "The formation energies and levels are from single points in our DFT code with r²SCAN, at the same k-point, on the structures that VASP relaxed: the perfect cell's and the defect's at charges of +3, +2, +1, 0, −1, −2 and −3, and also as the trapped hole distorts it. The elements' energies are our DFT code's too, as the chemical potentials are. The structures, the spins, the orbitals that decide which states count and the relaxation that follows a capture are VASP's. So are r²SCAN's own gap and band edges above.", "It isn't clear whether one of its orbitals shifts with a band edge from r²SCAN to HSE06, which leaves its acceptor level (between 0.62 and 1.25 eV above the valence-band top) unsettled.", "At a charge of −3, it has 6 O at 2.06 to 2.08 Å, where Sb had 6 O at 1.99 Å. At a charge of −2, with one unpaired electron and 75% of the atoms' spin on four O and one Zn, it has 6 O at 2.02 to 2.05 Å, where Sb had 6 O at 1.99 Å. At a charge of −1, with two unpaired electrons and 70% of the atoms' spin on six O and one Zn, it has 6 O at 2.02 Å, where Sb had 6 O at 1.99 Å. At a charge of 0, with three unpaired electrons and 65% of the atoms' spin on six O and one Zn, it has 6 O at 2.02 Å, where Sb had 6 O at 1.99 Å. At a charge of +1, with four unpaired electrons and 60% of the atoms' spin on six O and one Zn, it has 6 O at 2.01 Å, where Sb had 6 O at 1.99 Å.", "Where a closed shell's last filled and first empty orbitals lay close in energy and were at least partly localised, our DFT code relaxed it in r²SCAN both without spin and as a triplet. For the charge of +3, where they lay 0.05 eV apart, the triplet was then relaxed in VASP too, and there it lies 0.29 eV lower than the closed shell, and so takes its place. The same test on that triplet gave a quintet, which was then relaxed in VASP too, and there it lies 0.92 eV higher than the triplet once the spread carriers have moved with the band edges (0.01 eV lower before). So the spin at +3 is unsure in r²SCAN. No state with opposed spins and no net moment was sought.", "For the charge of +3 the higher spin is passed over only for how its spread carriers are counted. With the true, wider gap the defect might hold them otherwise than in r²SCAN, and that spin might then be the lower. So the energy at a charge of +3 turns on that, and isn't settled. That leaves the list of stable charges unsettled.", "At a charge of 0 the defect can capture an electron from the conduction-band bottom, which frees 1.51 eV. Its luminescence isn't settled, since its level (0/−1) turns on whether one of its orbitals moves with a band edge, which is in doubt, so these numbers are only for information. The atoms then move, by 0.7 amu^½ Å in mass-weighted distance, and give 0.33 eV to phonons, so the emission peaks at 1.18 eV. Of that relaxation, 0.25 eV is the correction for the cell's size, mostly for the ions' polarisation beyond it. The motion and its forces are only those within the cell. By the forces that set off that motion, the phonons' mean energy is 63 meV, and so the Huang–Rhys factor is 5.3. That makes the band 0.34 eV wide at half its height in the cold, and 0.37 eV at 300 K. The two states' parabolas cross 1.0 eV up, which is the classical barrier to capture without light. Any error in HSE06's gap passes into these energies.", "This method gives each carrier all of its band edge's move from r²SCAN to HSE06, or none of it, though a carrier may really take a part. Carriers that several atoms near the defect share are given none, which may leave the calculated state too low at a charge of +3, +2, +1, 0, −1 and −2. Carriers in a wide orbital are given all of it, which raises the calculated state by 1.9 eV at a charge of +2, and may be too much. So the energy at a charge of +3, +2, +1, 0, −1 or −2 turns on that, and isn't settled. That leaves the list of stable charges, the formation energy in mid-gap and the levels (+1/0), (0/−1), (−1/−2) and (−2/−3) unsettled.", "These numbers aren't settled, and are only for information. The charges that came out stable are +1, 0, −1, −2 and −3. With the Fermi level at the valence-band top, the formation energy came out at 4.80 eV at a charge of +3, 5.71 eV at +2, 4.46 eV at +1, 5.38 eV at 0, 6.63 eV at −1 and 8.40 eV at −2. Counted from the valence-band top, the runs put the level (+1/0) at 0.91 eV, the level (0/−1) at 1.25 eV, the level (−1/−2) at 1.77 eV and the level (−2/−3) at 2.50 eV. In mid-gap the formation energy came out at 5.25 eV.", "The size correction reaches 2.2 eV, so the energy at a charge of −3 is less sure. Each charge's spin was chosen at a k-point that splits degenerate levels, and in PBEsol unless another came close there or a triplet was run as above, so a higher one may be the true one. Only the nearest neighbours are listed, so longer bonds may be left out. HSE06 often makes so wide a gap too narrow, by a few tenths of an eV or, in the widest, by over 2 eV, so levels may lie further from one edge or both than is given, and one just inside the true gap may be missed. The edges' error also passes into the formation energies of charged states, and of those with a shallow or localised carrier."]}, "run_times": {"this_property": ["Our DFT code, r²SCAN single point (18 atoms, 75 k-points): 7 s on 4 vCPUs (Intel Xeon 6975P-C).", "Our DFT code, HSE06 single point with band energies (18 atoms, 75 k-points, bands at 2 k-points): 68 s on 16 vCPUs (AMD EPYC).", "Our DFT code, r²SCAN single point with band energies (18 atoms, 108 k-points, bands at 4 k-points): 11 s on 4 vCPUs (Intel Xeon Platinum 8488C).", "Our DFT code, r²SCAN DFPT Γ-point phonons, permittivity and Born charges with their ground state (18 atoms, 64 k-points, further k-points of its own for the field's response): 2.4 min on 4 vCPUs (AMD EPYC).", "pydefect, finite-size charge corrections, 45 runs: 2 to 4 s each on 4 vCPUs, summing to 1.8 min.", "Our DFT code, r²SCAN relaxation of a supercell's atoms, to compare its spins, 4 runs (90 atoms, 1 k-point): from 1.8 min (4 steps) to 5.8 min (spin-polarised, 6 steps) on 4 vCPUs (Intel Xeon), summing to 19 min.", "Our DFT code, r²SCAN single point, 9 runs (90 atoms, 1 k-point): from 7 s to 4.2 min (spin-polarised) on 4 vCPUs (Intel Xeon), summing to 19 min.", "Our DFT code, r²SCAN single point with band energies (18 atoms, 108 k-points, bands at 15 k-points): 25 s on 4 vCPUs (Intel Xeon).", "Its runs, timed or not, include those on the perfect crystal, and any on an element, but not those behind its hull of competing phases."]}}